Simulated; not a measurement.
{"formula": "LiScGe", "space_group": "P-62m", "property": "orbital make-up of the electronic states", "method": {"name": "r²SCAN, with Löwdin's projections of the states", "program": "our DFT code", "known_error": "In our tests on 61 crystals, our DFT code and VASP agreed within 0.05 eV on a centre and 1 point on a share nine times in ten, but another choice of orbitals often changes a share by 10 to 60% of itself, and typically moves a centre by 0.1 eV, or by 0.3 for an early metal's d and 0.7 for a metal's p."}, "notes": ["Our DFT code projects the states on free atoms' orbitals, made orthogonal by Löwdin's method, and our own script averages over energy, so counts and shares are approximate.", "A shell's centre is the mean energy of the middle 80% of its filled states, over all its element's atoms, and its marks are the means around their 10% and 90% points. Its count includes its share of the bonds, so a formally empty shell has one too.", "Energies are from the Fermi level, and states are counted down to −17 eV. A shell may have gaps between its marks, so its centre is a mean and needn't be a level. Weight in a distant band can pull a mark far out, and the centre too.", "Densities of states are of both spins, and are converged to about 5%, except beside narrow peaks and in dips. Those at the Fermi level are averaged over about 0.1 eV, so beside a steep edge they take in its tail.", "The rest of the states lies in shells that aren't named, such as most elements' outer s, or in no orbital, as between the atoms. Most metals' empty p shells aren't projected on, so their neighbours' counts and shares take in part of that weight.", "The d shell of Sc is wide enough to take in part of the neighbours' states, so its weight in the filled states and at the Fermi level can be too high."], "values": {"filled_shells": {"Sc 3d": {"electrons_per_atom": 1.8, "centre_eV": -1.8, "lower_mark_eV": -5.5, "upper_mark_eV": -0.7}, "Ge 4s": {"electrons_per_atom": 1.5, "centre_eV": -8.36, "lower_mark_eV": -9.1, "upper_mark_eV": -6.8}, "Ge 4p": {"electrons_per_atom": 3.7, "centre_eV": -2.05, "lower_mark_eV": -3.6, "upper_mark_eV": -0.9}}, "states_at_the_fermi_level_per_eV_per_atom": 0.079, "mean_states_per_eV_per_atom_in_ranges_from_the_fermi_level": {"−1.5 to 0 eV": 0.47, "−0.3 to 0 eV": 0.085, "0 to 0.3 eV": 0.11, "0 to 1.5 eV": 0.63}, "shares_at_the_fermi_level_percent": {"Sc 3d": 65, "Ge 4p": 27, "Ge 4s": 1, "the rest": 7}, "states_at_the_fermi_level_per_eV_per_atom_of_its_element": {"Sc 3d": 0.15, "Ge 4s": 0.001, "Ge 4p": 0.065}}, "structure": {"cell": {"a": 6.679, "c": 4.061}, "sites": [["Li", "3f", 0.2341, 0, 0], ["Sc", "3g", 0.5693, 0, 0.5], ["Ge", "1b", 0, 0, 0.5], ["Ge", "2c", "1/3", "2/3", 0]], "relaxed_in": "r²SCAN", "starting_structure": "a calculated one from the Open Quantum Materials Database"}, "ground_state": {"method": "r²SCAN", "program": "our DFT code", "energy_above_hull_meV_per_atom": 0, "magnetic_order": "none"}, "notes_on_the_results": {"notes": ["Within 1.5 eV of the Fermi level the density of states, per eV and atom and averaged over about 0.1 eV, is highest (1.11) at +0.75 eV. Within 1.5 eV of the Fermi level it is lowest (0.065) at −0.05 eV."]}, "run_times": {"this_property": ["Our DFT code, r²SCAN single point with density of states (9 atoms, 324 k-points, 2,304-point k-mesh for the density of states): 22 s on 16 vCPUs (Intel Xeon)."]}}